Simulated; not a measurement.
{"formula": "HgIn2ThI6", "space_group": "R3", "property": "Bader charges", "method": {"name": "r²SCAN+rVV10, with Bader's analysis of the density", "program": "our DFT code", "known_error": "In our tests on over 100 crystals, our DFT code's and VASP's mean charges of an element differed by 0.01 e in the median, and by about 0.3 e at most, in perchlorates, where our DFT code's match a calculation with all the electrons."}, "notes": ["A Bader charge is not an oxidation state: in a salt it's usually smaller, and in an alloy it also counts how the atoms share the space.", "Our own script averages the atoms' charges, and gives any maximum of the density on a bond between two like atoms of a non-metal or metalloid to those atoms.", "The values leave out spin–orbit coupling.", "The remaining notes are on the crystal's structure and ground state.", "The gap of a halide in r²SCAN+rVV10 is typically 25 to 35% too narrow, by our tests."], "structure": {"cell": {"a": 8.275, "c": 23.707}, "sites": [["Hg", "3a", 0, 0, 0], ["In", "3a", 0, 0, 0.1409], ["In", "3a", 0, 0, 0.6713], ["Th", "3a", 0, 0, 0.4999], ["I", "9b", 0.0118, 0.3938, 0.0909], ["I", "9b", 0.051, 0.7167, 0.2383]], "relaxed_in": "r²SCAN+rVV10", "starting_structure": "a calculated one from the Alexandria database"}, "values": {"mean_charges_e": {"Hg": -0.02, "In": 0.66, "Th": 2.22, "I": -0.59}, "mean_basin_volumes_Å3": {"Hg": 45.7, "In": 31.2, "Th": 22.9, "I": 52.7}}, "ground_state": {"method": "r²SCAN+rVV10", "program": "our DFT code", "energy_above_hull_meV_per_atom": 91, "magnetic_order": "none"}, "notes_on_the_results": {"notes": ["The basins leave out 5% of the cell, where the density is under 0.001 electrons per bohr³."]}, "run_times": {"this_property": ["Our DFT code, r²SCAN+rVV10 single point with Bader charges (10 atoms, 98 k-points): 93 s on 4 vCPUs (Intel Xeon)."]}}